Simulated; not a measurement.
{"formula": "Ca2ZnBi2", "space_group": "Cmc2_1", "property": "band gap under pressure", "method": {"name": "r²SCAN+rVV10, from cells of slightly less and more volume with the shape and atoms relaxed, at 0 K", "program": "dft", "known_error": "In our tests of r²SCAN on nine mostly stiff crystals without moments, the gap's dE/d ln V was on average 1.0 eV from the measured one and its dE/dP 7 meV per GPa, though a soft crystal's error per GPa can be many times that."}, "notes": ["The remaining notes are on the crystal's structure and ground state.", "Without spin–orbit coupling, the gap in r²SCAN+rVV10 of a compound of Pb, Bi or Po can be far wider than the real one, as it is in PbTe and Bi₂Te₃.", "With spin–orbit coupling a gap in r²SCAN+rVV10 is usually too narrow, so it needn't be nearer the real one than the gap without."], "caution": "Some of these results are doubtful; see the notes after them.", "values": {"gap_slope_with_pressure_meV_per_GPa": -160, "gap_slope_with_log_volume_eV": 5.19, "least_direct_gap_slope_with_log_volume_eV": 0.61, "hydrostatic_bulk_modulus_GPa": 32.5}, "structure": {"cell": {"a": 4.629, "b": 17.256, "c": 7.296}, "sites": [["Ca", "4a", 0, 0.0162, 0], ["Ca", "4a", 0, 0.2028, 0.3004], ["Zn", "4a", 0, 0.4094, 0.1629], ["Bi", "4a", 0, 0.1697, 0.7613], ["Bi", "4a", 0, 0.429, 0.7758]], "relaxed_in": "r²SCAN+rVV10", "starting_structure": "a calculated one, made by putting other elements into a structure from the Materials Project or the Crystallography Open Database and relaxing it with the learned potential PET-OMat"}, "ground_state": {"method": "r²SCAN+rVV10", "program": "dft", "energy_above_hull_meV_per_atom": 8, "band_gap_eV": 0.24, "band_gap_with_spin_orbit_eV": 0.0, "magnetic_order": "none"}, "notes_on_the_results": {"notes": ["With 1% less and more volume (steps of 0.01 in ln V), and the shape and atoms relaxed, the pressure changes by +0.34 and −0.31 GPa, which is a bulk modulus of 32.5 GPa. Each 1% of volume changes a by 0.07%, b by 0.20% and c by 0.73%.", "The r²SCAN+rVV10 gap changes by −50 meV when squeezed and by +54 meV when stretched, so dE/d ln V is 5.19 eV and dE/dP is −159.7 meV per GPa.", "The least direct gap changes by −5 meV when squeezed and by +7 meV when stretched, so its dE/d ln V is 0.61 eV and its dE/dP is −18.7 meV per GPa.", "A slope of under 1 eV in the volume is within the method's error, so even its sign is unsure.", "Spin–orbit coupling closes the gap in r²SCAN+rVV10, so these values, which leave it out, may be far off.", "The remaining notes are on the crystal's structure and ground state.", "Spin–orbit coupling takes the ground state's density of states at the Fermi level from 0.00 to 0.02 per eV per atom."]}, "run_times": {"this_property": ["r²SCAN+rVV10 relaxation in a fixed cell, 8 runs (10 atoms, 160 k-points): from 11 s (1 step) to 27 s (4 steps) on 16 vCPUs (AMD EPYC), summing to 2.4 min.", "r²SCAN+rVV10 single point with band energies, 3 runs (10 atoms, 120 k-points, bands at 85 k-points): 13 to 22 s each on 16 vCPUs (AMD EPYC), summing to 51 s.", "Together these used 52 vCPU-minutes."]}}